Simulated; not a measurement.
{"formula": "CaCeAc2P4", "space_group": "P2/m", "property": "refractive index and optical absorption", "method": {"name": "r²SCAN+rVV10 by independent particles, moved to HSE06's gap, without excitons, local fields, phonons or spin–orbit coupling", "program": "dft", "known_error": "In our tests on 54 crystals with direct gaps over 1.2 eV, it missed the refractive index measured below the gap by 3% on average, while Abbe numbers were about a quarter too high, and absorption near the edge was often only half the measured."}, "notes": ["r²SCAN+rVV10 misplaces the f levels of Ce, so the transitions from or to them are unreliable.", "The onsets share the error of HSE06's gap. In our three tests on gaps that end in an empty f level, HSE06 without spin–orbit coupling lay 0 to 1.1 eV above the measured optical gap.", "The remaining notes are on the crystal's structure and ground state.", "r²SCAN leaves the 4f electron of trivalent Ce at the Fermi level, which can make an insulator a metal. A partly filled 4f shell has several states in r²SCAN, and a calculation can end in one that is up to 0.1 eV per atom above the lowest.", "The ground state's two gaps alone don't show whether spin–orbit coupling has inverted the bands."], "caution": "Some of these results are doubtful; see the notes after them.", "values": {"refractive_index_at_long_wavelengths": 3.93, "electronic_permittivity": 15.4, "refractive_index_at_589_nm": 3.0, "refractive_index_at_589_nm_by_polarisation": {"along b": 2.87, "along a": 2.97, "perpendicular to the ab plane": 3.17}, "birefringence_at_long_wavelengths": 0.206, "birefringence_at_589_nm": 0.294, "abbe_number": null, "onset_of_direct_absorption_at_1_per_μm_eV": 0.5, "onset_above_band_gap_eV": 0.09, "onset_of_direct_absorption_at_10_per_μm_eV": 1.0, "direct_absorption_at_589_nm_per_μm": 34, "efficiency_of_an_ideal_solar_cell_0.5_μm_thick_by_direct_absorption_percent": 9.7}, "structure": {"cell": {"a": 7.377, "b": 4.308, "c": 7.385, "beta": 109.29}, "sites": [["Ca", "1a", 0, 0, 0], ["Ce", "1f", 0, 0.5, 0.5], ["Ac", "1e", 0.5, 0.5, 0], ["Ac", "1g", 0.5, 0, 0.5], ["P", "2m", 0.2287, 0, 0.7365], ["P", "2n", 0.2326, 0.5, 0.2554]], "relaxed_in": "r²SCAN+rVV10", "starting_structure": "a calculated one from the Alexandria database"}, "ground_state": {"method": "r²SCAN+rVV10", "program": "dft", "energy_above_hull_meV_per_atom": 55, "magnetic_order": "none"}, "notes_on_the_results": {"notes": ["Every transition is moved up by 0.13 eV, which makes the least direct gap 0.41 eV, as in HSE06. That is also its band gap.", "The transition across r²SCAN+rVV10's least direct gap, at Γ, is weak: its Kane energy 2|p|²/m is 0.40 eV, as a mean over polarisations. That is summed over the 2 transitions within about 0.03 eV of the lowest. The first transition at that point whose mean Kane energy is 1 eV or more lies 2.09 eV higher.", "Some polarisation reaches 1 per μm at 0.45 eV, and at 0.87 eV all of them do, a spread of 0.42 eV. The first polarisation lies at 53° from a and the last at 20° from c, 76° apart.", "Up to 7 eV, the mean ε₂, smoothed by 0.1 eV, has peaks of 14 at 1.3 eV and 9.0 at 5.2 eV.", "Light of 589 nm lies above the direct gap, so the index there is the real part of a complex one, which we haven't tested and which can change fast with the wavelength. The mean index doesn't rise from 656 nm to 486, where it is 3.17 and 2.63, so it has no Abbe number.", "Sunlight (AM1.5G) offers 66.9 mA/cm² above the band gap of 0.41 eV, of which a film 500 nm thick on a mirror, with no reflection at its front, absorbs 64.4. With only the radiative loss of a perfect absorber with that gap, a film's efficiency would be 9.7%.", "Spin–orbit coupling, which is left out, narrows the least direct gap by 0.07 eV, and may move the onsets by as much.", "The remaining notes are on the crystal's structure and ground state.", "In r²SCAN+rVV10, a gap as narrow as this crystal's is often half the real one, or less.", "Its Ce comes out tetravalent, with no moment, which is doubtful in a compound without N, O, F or Cl: in our tests Ce was trivalent in all 30 such compounds that had a gap and a measured structure, though most of their formulas ask for that. So the real crystal, if it exists, may have moments on Ce, and then a narrower gap or none, whatever the method's usual error."]}, "run_times": {"this_property": ["HSE06 single point with band energies, 2 runs (8 atoms, 80 k-points): 5.6 min (bands at 5 k-points) and 9.6 min (bands at 6 k-points) on 16 vCPUs (Intel Xeon).", "r²SCAN+rVV10 single point with independent-particle optics, 2 runs (8 atoms, 128 k-points): 72 s (1 k-point for the optics, 52 empty bands) and 35 min (81 empty bands, k·p interpolation between the k-points) on 4 vCPUs (Intel Xeon).", "Together these used 6.5 vCPU-hours."]}}